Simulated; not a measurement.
{"material": "amorphous SiO₂/largely crystalline HfO₂ with an oxide layer of 75% Ta and 25% V", "family": "dipole layers between amorphous silica and largely crystalline hafnia", "design": {"dopant": "Ta", "codopant": "V", "share": 25}, "added_cations_1e14_per_cm2": {"Ta": 5.44, "V": 1.81}, "method": "Learned potentials made this structure. NEP89 quenched the two films, and PET-MAD relaxed them, and then, with every mass set to 25 u, melted the middle of the stack at 5000 K, held it at 3200 K for 4.5 ps, cooled it to 1400 K in 9 ps and then to 100 K, and relaxed it. r²SCAN at 500 eV (PAW, Γ point, dipole correction) then relaxed it for up to 12 steps, towards 0.12 eV/Å. Atoms tagged 0 stayed where the potentials put them, and those tagged 2 moved as one body. The undoped stacks' and crystalline oxides' values were calculated beforehand in the DFT code, with the same PAW files. A threshold shift is the vacuum step of a blank, which is the same stack with a layer of HfO₂, less this stack's.", "check_against_measurements": "This method missed its check: for six elements, differences between mean shifts were 0.32 V off, where 0.25 was allowed and predicting no change gives 0.44. That supports a large change's direction, and not its size. The other quantities are unchecked. No measured shift was compared for V.", "limits": "There is no silicon channel, gate metal or fixed charge, and the layer was put at the interface by hand. The potentials have no explicit long-range electrostatics. PET-MAD's energies favour large dipoles more than r²SCAN's do, so it probably exaggerates differences between layers. The slab's free faces can set its gap. The melt's height is fixed by an assumed volume for each oxide, which the added thickness mostly repeats.", "note": "This is one small glass. Its step scatters from glass to glass by 0.6 to 1.2 V, depending on the layer, so only the mean of many is a prediction. A state's shares are as the DFT code divides it among the atoms, and another division would give other shares.", "zero_of_the_shifts": "The blank only adds HfO₂ to HfO₂, which should shift nothing, yet its vacuum step lies 0.26 ± 0.05 V from that of the stack with no layer, for an unknown cause. So the zero of these shifts is unsure by about that much, and those from the blank were mostly more negative than the measured ones. This layer's mean shift is negative from the blank and positive from the stack with no layer, so the calculation doesn't show which way it moves a threshold.", "threshold_shift_of_all_cells_V": {"mean": -0.199, "standard_error": 0.051, "cells": 126, "mean_from_the_stack_with_no_layer": 0.058}, "r2SCAN": {"vacuum_step_hafnia_less_silica_eV": -1.12, "slab_gap_eV": 2.68, "highest_filled_state_shares": {"O": 0.94, "Si": 0.0, "Hf": 0.05, "Ta": 0.01, "V": 0.0}, "lowest_empty_state_shares": {"O": 0.28, "Si": 0.01, "Hf": 0.01, "Ta": 0.06, "V": 0.65}, "threshold_shift_V": -0.488, "largest_force_left_eV_per_angstrom": 0.079, "dopants": {"Ta": {"effective_coordination_number": 5.18, "oxygen_bond_angstrom": 1.942, "share_of_its_oxygens_on_Si": 0.14, "share_of_its_oxygens_on_Hf": 0.66}, "V": {"effective_coordination_number": 3.59, "oxygen_bond_angstrom": 1.702, "share_of_its_oxygens_on_Si": 0.12, "share_of_its_oxygens_on_Hf": 0.38}}, "Si_O_Si_bridges": 45, "oxygens_on_one_Si": 6, "O_O_bonds": 0}, "structure_from_the_learned_potentials": {"cell_angstrom": [10.5, 10.5, 30.0], "elements": "O O O Si O Si O Si O O O Si Si O Si O Si O O Si O O O Si Si O O O Si Si O Si O Si O Si O Si O Si O O Si O Si O O O O Si O O O O O O O O O O Si O Si O Si O O O O O Si O Hf Hf O Hf O O O O O O Hf O Hf Hf O Hf O Hf O O O O O Hf Hf Hf O O Hf O Hf O O O O Hf Hf O O O Hf O O O Hf O O Hf O O O Hf O O O O O O Hf O Hf O O O Hf O O Hf O O Hf O O O O O O O Ta O Ta O Ta O V O Ta V O O O O O O O O Ta O O Ta", "tags": "1110100110100011111010010000001110010101011001001011010100111100100011102221121221221211112211121112121211212121221211222122212121112122121212211111111111111111111111111111", "positions_angstrom": [[2.238, 6.043, 9.984], [4.944, 2.771, 10.774], [4.471, 0.32, 9.915], [3.048, 6.274, 8.581], [7.864, 6.07, 12.396], [3.704, 4.766, 6.116], [3.866, 1.414, 7.626], [4.862, 1.212, 11.223], [0.346, 8.84, 12.007], [5.513, 8.206, 5.501], [9.244, 4.206, 13.712], [8.765, 9.824, 6.434], [5.03, 0.634, 8.443], [2.208, 0.648, 5.677], [0.844, 7.784, 13.123], [3.791, 0.939, 12.405], [5.548, 6.693, 9.093], [9.09, 7.535, 10.548], [8.417, 1.585, 9.99], [8.962, 6.721, 6.625], [6.66, 3.575, 14.028], [8.94, 5.704, 7.904], [10.147, 10.12, 5.589], [2.379, 5.757, 11.556], [7.987, 1.631, 8.42], [7.657, 6.452, 5.654], [0.04, 3.918, 9.062], [5.44, 9.821, 7.551], [5.764, 9.775, 5.944], [8.961, 4.293, 8.701], [4.578, 1.904, 14.856], [7.975, 6.361, 10.796], [0.803, 1.791, 7.947], [3.611, 1.467, 6.026], [2.461, 5.691, 5.513], [8.892, 5.816, 13.641], [8.666, 0.412, 7.623], [7.942, 0.972, 11.437], [1.766, 6.825, 7.759], [0.688, 0.379, 8.878], [6.324, 6.992, 7.698], [8.236, 4.88, 10.078], [4.117, 4.057, 10.299], [6.371, 1.542, 8.493], [6.106, 6.777, 6.093], [8.52, 9.975, 11.598], [8.414, 3.063, 7.771], [5.112, 5.533, 5.69], [1.195, 1.365, 10.168], [1.471, 6.856, 6.15], [6.575, 7.052, 10.28], [10.216, 9.835, 9.664], [4.819, 0.511, 5.349], [3.801, 4.98, 11.601], [8.879, 8.308, 7.03], [6.35, 0.798, 11.64], [3.632, 4.993, 7.736], [3.628, 3.132, 5.703], [1.15, 8.507, 14.493], [2.694, 3.45, 9.628], [9.661, 9.022, 10.935], [9.888, 5.48, 19.89], [1.202, 9.896, 6.096], [1.726, 8.403, 5.616], [8.174, 2.968, 13.829], [1.096, 9.805, 7.7], [4.09, 7.516, 8.779], [7.354, 10.024, 5.617], [8.422, 2.038, 12.538], [5.119, 5.123, 9.511], [1.225, 2.769, 9.24], [10.402, 6.494, 5.883], [4.101, 9.344, 24.217], [9.358, 9.339, 24.229], [5.248, 0.591, 24.651], [2.8, 9.358, 20.512], [1.737, 4.085, 20.952], [0.321, 2.339, 22.832], [1.188, 9.216, 19.317], [5.573, 5.843, 22.832], [5.244, 4.094, 24.646], [4.186, 7.784, 20.224], [4.097, 5.841, 24.216], [8.104, 2.34, 22.646], [2.361, 5.853, 17.115], [1.439, 0.591, 23.114], [1.692, 0.651, 20.917], [0.105, 7.444, 19.099], [5.945, 5.405, 16.073], [7.951, 5.928, 20.439], [0.324, 9.341, 22.834], [8.099, 5.843, 22.645], [4.23, 0.588, 20.885], [1.746, 5.974, 19.136], [0.894, 4.427, 17.493], [1.433, 7.59, 23.11], [5.094, 4.136, 18.387], [3.027, 2.344, 20.489], [3.49, 7.857, 16.819], [2.807, 0.596, 24.59], [0.37, 0.616, 18.947], [0.001, 7.586, 24.644], [3.205, 6.035, 20.528], [5.243, 7.592, 24.648], [7.198, 0.239, 16.857], [6.482, 9.416, 19.089], [8.062, 0.592, 24.608], [4.926, 7.978, 18.243], [4.098, 2.341, 24.219], [6.781, 0.567, 21.012], [2.846, 5.838, 22.628], [1.625, 2.335, 19.034], [1.435, 4.089, 23.112], [2.852, 9.352, 22.629], [6.733, 5.417, 18.744], [5.579, 9.344, 22.837], [8.138, 2.202, 20.572], [9.322, 7.745, 20.627], [2.804, 4.093, 24.585], [9.355, 2.337, 24.229], [0.318, 5.838, 22.829], [6.87, 7.541, 21.004], [8.058, 7.592, 24.602], [6.689, 4.092, 23.128], [0.0, 4.088, 24.647], [7.242, 4.073, 21.015], [2.851, 2.339, 22.628], [9.47, 1.55, 17.753], [2.804, 7.593, 24.58], [5.999, 2.902, 16.796], [8.094, 9.295, 20.459], [1.125, 0.06, 17.161], [9.353, 5.837, 24.228], [9.319, 0.467, 20.456], [8.057, 4.09, 24.602], [8.107, 9.349, 22.646], [1.859, 9.034, 16.244], [0.005, 0.588, 24.649], [1.766, 7.559, 21.06], [6.693, 0.592, 23.132], [0.974, 7.435, 17.165], [5.578, 2.342, 22.838], [6.688, 7.592, 23.129], [8.446, 2.075, 15.143], [4.053, 9.84, 18.691], [10.23, 6.624, 13.295], [3.753, 4.276, 14.048], [3.759, 4.207, 16.762], [3.118, 10.234, 14.931], [1.875, 2.222, 14.298], [7.743, 5.86, 16.898], [8.335, 6.205, 15.107], [7.93, 2.086, 16.969], [1.404, 4.607, 12.255], [5.455, 0.582, 19.439], [4.412, 2.144, 18.893], [7.945, 9.17, 17.153], [6.956, 1.955, 18.93], [0.616, 4.115, 19.294], [3.318, 1.141, 14.114], [4.145, 6.014, 18.456], [8.314, 4.069, 17.047], [6.667, 7.784, 17.108], [4.18, 4.194, 20.27], [8.934, 6.773, 17.997], [2.186, 7.059, 12.472], [1.605, 5.41, 15.218], [8.856, 8.933, 15.892], [5.225, 3.855, 15.306], [9.742, 2.969, 19.824], [9.135, 9.3, 18.522], [1.936, 4.107, 14.003]]}, "structure_after_r2SCAN": {"cell_angstrom": [10.5, 10.5, 30.0], "elements": "O O O Si O Si O Si O O O Si Si O Si O Si O O Si O O O Si Si O O O Si Si O Si O Si O Si O Si O Si O O Si O Si O O O O Si O O O O O O O O O O Si O Si O Si O O O O O Si O Hf Hf O Hf O O O O O O Hf O Hf Hf O Hf O Hf O O O O O Hf Hf Hf O O Hf O Hf O O O O Hf Hf O O O Hf O O O Hf O O Hf O O O Hf O O O O O O Hf O Hf O O O Hf O O Hf O O Hf O O O O O O O Ta O Ta O Ta O V O Ta V O O O O O O O O Ta O O Ta", "tags": "1110100110100011111010010000001110010101011001001011010100111100100011102221121221221211112211121112121211212121221211222122212121112122121212211111111111111111111111111111", "positions_angstrom": [[2.262, 6.011, 9.989], [4.939, 2.725, 10.761], [4.489, 0.282, 9.911], [3.048, 6.274, 8.581], [7.918, 6.017, 12.409], [3.704, 4.766, 6.116], [3.866, 1.414, 7.626], [4.899, 1.168, 11.217], [0.36, 8.738, 12.018], [5.513, 8.206, 5.501], [9.306, 4.085, 13.665], [8.765, 9.824, 6.434], [5.03, 0.634, 8.443], [2.208, 0.648, 5.677], [0.892, 7.682, 13.12], [3.86, 0.854, 12.416], [5.552, 6.672, 9.092], [9.106, 7.476, 10.522], [8.45, 1.54, 9.97], [8.962, 6.721, 6.625], [6.745, 3.396, 13.984], [8.94, 5.704, 7.904], [10.147, 10.12, 5.589], [2.44, 5.699, 11.556], [7.987, 1.631, 8.42], [7.657, 6.452, 5.654], [0.04, 3.918, 9.062], [5.44, 9.821, 7.551], [5.764, 9.775, 5.944], [8.961, 4.293, 8.701], [4.671, 1.724, 14.886], [7.981, 6.323, 10.808], [0.808, 1.783, 7.95], [3.611, 1.467, 6.026], [2.461, 5.691, 5.513], [8.968, 5.696, 13.622], [8.666, 0.412, 7.623], [7.987, 0.897, 11.406], [1.766, 6.825, 7.759], [0.702, 0.37, 8.891], [6.324, 6.992, 7.698], [8.233, 4.851, 10.078], [4.15, 4.024, 10.265], [6.371, 1.542, 8.493], [6.106, 6.777, 6.093], [8.532, 9.89, 11.56], [8.414, 3.063, 7.771], [5.112, 5.533, 5.69], [1.188, 1.371, 10.176], [1.471, 6.856, 6.15], [6.575, 7.012, 10.294], [10.278, 9.791, 9.687], [4.819, 0.511, 5.349], [3.881, 4.97, 11.564], [8.879, 8.308, 7.03], [6.394, 0.777, 11.62], [3.632, 4.993, 7.736], [3.628, 3.132, 5.703], [1.2, 8.38, 14.502], [2.704, 3.437, 9.605], [9.694, 8.949, 10.928], [10.068, 5.197, 19.963], [1.202, 9.896, 6.096], [1.726, 8.403, 5.616], [8.268, 2.826, 13.798], [1.096, 9.805, 7.7], [4.09, 7.516, 8.779], [7.354, 10.024, 5.617], [8.539, 1.922, 12.501], [5.159, 5.081, 9.465], [1.225, 2.768, 9.238], [10.402, 6.494, 5.883], [4.25, 9.095, 24.175], [9.507, 9.09, 24.188], [5.396, 0.342, 24.609], [2.92, 9.123, 20.47], [1.887, 3.822, 20.91], [0.47, 2.09, 22.791], [1.264, 9.006, 19.329], [5.722, 5.594, 22.79], [5.393, 3.844, 24.605], [4.308, 7.549, 20.208], [4.246, 5.591, 24.175], [8.252, 2.09, 22.604], [2.508, 5.639, 17.096], [1.588, 0.342, 23.073], [1.836, 0.425, 20.884], [0.292, 7.184, 19.127], [6.087, 5.207, 16.06], [8.116, 5.684, 20.397], [0.473, 9.091, 22.792], [8.248, 5.593, 22.604], [4.37, 0.342, 20.85], [1.905, 5.706, 19.107], [1.031, 4.202, 17.458], [1.582, 7.34, 23.069], [5.252, 3.886, 18.368], [3.169, 2.1, 20.453], [3.649, 7.61, 16.795], [2.956, 0.346, 24.548], [0.497, 0.423, 18.904], [0.15, 7.336, 24.603], [3.364, 5.781, 20.5], [5.392, 7.342, 24.606], [7.217, 0.054, 16.829], [6.587, 9.182, 19.054], [8.211, 0.342, 24.566], [5.066, 7.732, 18.235], [4.247, 2.091, 24.177], [6.917, 0.336, 20.96], [2.995, 5.588, 22.586], [1.789, 2.095, 18.981], [1.584, 3.84, 23.07], [3.001, 9.102, 22.588], [6.88, 5.165, 18.714], [5.728, 9.094, 22.796], [8.274, 1.966, 20.526], [9.463, 7.506, 20.6], [2.953, 3.843, 24.544], [9.504, 2.087, 24.187], [0.468, 5.589, 22.787], [7.01, 7.285, 20.947], [8.207, 7.342, 24.561], [6.838, 3.842, 23.086], [0.149, 3.838, 24.605], [7.402, 3.826, 20.973], [3.0, 2.089, 22.587], [9.565, 1.224, 17.652], [2.953, 7.344, 24.538], [6.124, 2.703, 16.755], [8.224, 9.045, 20.404], [1.288, -0.175, 17.159], [9.502, 5.588, 24.186], [9.44, 0.213, 20.394], [8.206, 3.841, 24.56], [8.256, 9.099, 22.605], [2.008, 8.817, 16.23], [0.154, 0.339, 24.608], [1.889, 7.3, 20.998], [6.842, 0.343, 23.09], [1.137, 7.227, 17.181], [5.727, 2.092, 22.797], [6.837, 7.343, 23.087], [8.548, 1.9, 15.089], [4.16, 9.594, 18.665], [10.314, 6.488, 13.273], [3.875, 4.115, 13.992], [3.893, 3.995, 16.732], [3.236, 10.036, 14.924], [1.989, 2.058, 14.296], [7.902, 5.634, 16.901], [8.459, 6.044, 15.114], [8.041, 1.872, 16.919], [1.518, 4.505, 12.249], [5.581, 0.351, 19.399], [4.533, 1.899, 18.845], [8.014, 8.995, 17.102], [7.078, 1.765, 18.897], [0.757, 3.857, 19.252], [3.413, 0.971, 14.139], [4.312, 5.771, 18.453], [8.455, 3.83, 17.021], [6.841, 7.537, 17.127], [4.337, 3.939, 20.248], [9.128, 6.438, 18.041], [2.252, 6.995, 12.48], [1.753, 5.241, 15.2], [8.91, 8.766, 15.828], [5.335, 3.686, 15.286], [9.883, 2.659, 19.693], [9.183, 9.016, 18.464], [2.058, 3.945, 13.977]]}, "run_times": ["melt and quench of 2 cells with the learned potential PET-MAD, 64 runs (172 atoms): 2,149 to 5,078 s each on 4 vCPUs (AMD EPYC, Intel Xeon).", "r²SCAN relaxation, 128 runs (172 atoms): 144 to 738 s each on 16 vCPUs (AMD EPYC, Intel Xeon).", "HSE06 single point, 4 runs (172 atoms): 580 to 1,245 s each on 16 vCPUs (AMD EPYC, Intel Xeon)."]}